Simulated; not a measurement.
{"formula": "Pd2Si", "space_group": "P4/nmm", "property": "orbital make-up of the electronic states", "method": {"name": "r²SCAN, with Löwdin's projections of the states", "program": "our DFT code", "known_error": "In our tests on 61 crystals, our DFT code and VASP agreed within 0.05 eV on a centre and 1 point on a share nine times in ten, but another choice of orbitals often changes a share by 10 to 60% of itself, and typically moves a centre by 0.1 eV, or by 0.3 for an early metal's d and 0.7 for a metal's p."}, "notes": ["Our DFT code projects the states on free atoms' orbitals, made orthogonal by Löwdin's method, and our own script averages over energy, so counts and shares are approximate.", "A shell's centre is the mean energy of the middle 80% of its filled states, over all its element's atoms, and its marks are the means around their 10% and 90% points. Its count includes its share of the bonds, so a formally empty shell has one too.", "Energies are from the Fermi level, and states are counted down to −12 eV, or −17 for Si 3p. A shell may have gaps between its marks, so its centre is a mean and needn't be a level. Weight in a distant band can pull a mark far out, and the centre too.", "Densities of states are of both spins, and are converged to about 5%, except beside narrow peaks and in dips. Those at the Fermi level are averaged over about 0.1 eV, so beside a steep edge they take in its tail.", "The rest of the states lies in shells that aren't named, such as most elements' outer s, or in no orbital, as between the atoms. Most metals' empty p shells aren't projected on, so their neighbours' counts and shares take in part of that weight."], "values": {"filled_shells": {"Pd 4d": {"electrons_per_atom": 9.3, "centre_eV": -4.06, "lower_mark_eV": -6.3, "upper_mark_eV": -2.2}, "Si 3p": {"electrons_per_atom": 2.7, "centre_eV": -4.71, "lower_mark_eV": -6.9, "upper_mark_eV": -1.3}}, "states_at_the_fermi_level_per_eV_per_atom": 0.13, "mean_states_per_eV_per_atom_in_ranges_from_the_fermi_level": {"−1.5 to 0 eV": 0.24, "−0.3 to 0 eV": 0.095, "0 to 0.3 eV": 0.16, "0 to 1.5 eV": 0.39}, "shares_at_the_fermi_level_percent": {"Si 3p": 44, "Pd 4d": 41, "the rest": 14}, "states_at_the_fermi_level_per_eV_per_atom_of_its_element": {"Pd 4d": 0.08, "Si 3p": 0.17}}, "structure": {"origin_choice": 2, "cell": {"a": 3.756, "c": 6.209}, "sites": [["Pd", "2a", 0.75, 0.25, 0], ["Pd", "2c", 0.25, 0.25, 0.375], ["Si", "2c", 0.25, 0.25, 0.7465]], "relaxed_in": "r²SCAN", "starting_structure": "a calculated one from the Alexandria database"}, "ground_state": {"method": "r²SCAN", "program": "our DFT code", "energy_above_hull_meV_per_atom": 62, "magnetic_order": "none"}, "notes_on_the_results": {"notes": ["Within 1.5 eV of the Fermi level the density of states, per eV and atom and averaged over about 0.1 eV, is highest (0.56) at +1.20 eV. Within 1.5 eV of the Fermi level it is lowest (0.075) at −0.25 eV.", "The remaining notes are on the crystal's structure and ground state.", "The crystal lies 62 meV per atom above another structure of this formula, a measured one (COD 9017376) in space group P-62m."]}, "run_times": {"this_property": ["Our DFT code, r²SCAN single point with density of states (6 atoms, 600 k-points, 3,564-point k-mesh for the density of states): 26 s on 4 vCPUs (AMD EPYC)."]}}